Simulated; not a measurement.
{"formula": "Hg5Se4S", "space_group": "R3m", "property": "surface energy and work function", "of": {"face": "(0 1 -1 2)", "terminations": ["Se, with Hg at 0.37 Å, Se at 0.73 Å, Hg at 1.10 Å and S at 1.48 Å beneath it as cut", "Hg, with Se at 0.37 Å, Hg at 0.73 Å, Se at 1.10 Å, Hg at 1.50 Å and S at 1.86 Å beneath it as cut"]}, "method": {"name": "r²SCAN+rVV10 on a slab", "program": "dft", "known_error": "In our r²SCAN tests, work functions were 0.2 eV too low on average and up to 0.7 (37 faces of 16 crystals), and five elements' mean surface energies within 21% of measurement; compounds' are untested."}, "notes": ["The surface stress is rough: in our test on one face of a metal, it went from 0.8 to 1.9 N/m with the mesh and the thickness.", "The cut breaks 6.5 Hg–Se (2.65 Å) and 1.3 Hg–S (2.59 Å) bonds per nm², for the two new faces together.", "The slab's two sides differ, so its energy and stress are their means, and any pair of numbers is in the order of the terminations.", "The slab is bare and stoichiometric. A learned potential (PET-OMat) chose its cut and starting positions, from which r²SCAN+rVV10 relaxed it, with its middle held. A reconstruction may have been missed, and no other thickness was tried.", "The values leave out spin–orbit coupling."], "caution": "Some of these results are doubtful; see the notes after them.", "values": {"mean_surface_energy_J_per_m2": 0.4, "work_function_eV": [5.72, 4.23], "mean_tensile_surface_stress_averaged_over_directions_N_per_m": 0.1, "outer_atoms_move_out_from_slab_middle_A": [{"Se": 0.24}, {"Hg": -0.42}]}, "structure": {"cell": {"a": 4.307, "c": 52.844}, "sites": [["Hg", "3a", 0, 0, 0], ["Hg", "3a", 0, 0, 0.1977], ["Hg", "3a", 0, 0, 0.3956], ["Hg", "3a", 0, 0, 0.5987], ["Hg", "3a", 0, 0, 0.7966], ["Se", "3a", 0, 0, 0.1475], ["Se", "3a", 0, 0, 0.5485], ["Se", "3a", 0, 0, 0.7464], ["Se", "3a", 0, 0, 0.9495], ["S", "3a", 0, 0, 0.3473]], "relaxed_in": "r²SCAN+rVV10", "starting_structure": "a calculated one from the Alexandria database", "slab": {"atoms": 30, "thickness_A": 11.1, "surface_cell": {"a": 4.31, "b": 17.79, "gamma": 90.0}}}, "ground_state": {"method": "r²SCAN+rVV10", "program": "dft", "energy_above_hull_meV_per_atom": 32, "magnetic_order": "none"}, "notes_on_the_results": {"notes": ["Relaxing forms new Hg–Se bonds of 2.73 Å in place of severed ones.", "It moves Hg atoms by up to 2.2 Å, so the values are of a face that has rearranged, and may no longer end as it was cut.", "The slab has a gap of 0.14 eV, at whose middle the Fermi level is taken.", "Another cut of this face gives 0.46 J/m², as the mean of its two sides.", "The remaining notes are on the crystal's structure and ground state.", "The ground state's bands, in r²SCAN+rVV10, touch or overlap only slightly, and that functional can close a real gap."]}, "run_times": {"this_property": ["The learned potential PET-OMat, first guess at the structure, which DFT may not use (10 atoms): 7 s on 4 vCPUs (AMD EPYC).", "The learned potential PET-OMat, screening and relaxations of candidate slabs, 3 runs (at most 112 atoms): from 1.9 min (1 face) to 6.3 min (14 faces) on 16 vCPUs (AMD EPYC), summing to 11 min.", "r²SCAN+rVV10 relaxation in a fixed cell, 6 runs (cell with vacuum): from 2.8 min (30 atoms, 27 k-points, 7 steps) to 15 min (60 atoms, 15 k-points, 14 steps) on 16 vCPUs (AMD EPYC), summing to 47 min.", "r²SCAN+rVV10 single point, 11 runs: from 85 s (10 atoms, 936 k-points) to 4.5 min (60 atoms, 28 k-points, cell with vacuum) on 16 vCPUs (AMD EPYC), summing to 30 min.", "r²SCAN+rVV10 single point with band energies, 6 runs (cell with vacuum): from 2.6 min (30 atoms, 52 k-points, bands at 26 k-points) to 7.2 min (60 atoms, 28 k-points, bands at 17 k-points) on 16 vCPUs (AMD EPYC), summing to 30 min.", "Together these used 32 vCPU-hours.", "These runs were for 6 cuts of its faces together."]}}